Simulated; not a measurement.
{"formula": "TiOBr", "space_group": "Pmmn", "property": "the band gap as a Kohn–Sham gap plus an explicit derivative discontinuity", "method": {"name": "the GLLB-SC potential, starting from the crystal as relaxed in r²SCAN+U+rVV10 (U = 1.4 eV on Ti)", "program": "GPAW 26.7.0", "run_in": "GLLB-SC", "in_general": "Kuisma and colleagues' potential (2010) models exact exchange, and jumps when an electron is added. It runs self-consistently on the ground state's structure, in any antiferromagnetic order, without spin–orbit coupling. Against measured gaps (Tran and Blaha's list, 2017), at measured cells, ours err by 0.35 eV without bias for 29 common s–p semiconductors. They average 0.8 eV too high for 19 wide-gap insulators, and 0.9 too low for four copper(I) compounds. GPAW gives the levels and the discontinuity, and our own scripts find the band edges. Any check in JDFTx uses pseudopotentials from an atomic solver of our own, since it can't read GPAW's files.", "caveats": ["GLLB-SC is erratic for antiferromagnets. In our tests Fe₂O₃'s gap lay 2.8 eV over the measured one, and those of MnO, Cr₂O₃, CoO and NiO 0.3 to 1.3 under."]}, "notes": ["GLLB-SC is erratic for antiferromagnets. In our tests Fe₂O₃'s gap lay 2.8 eV over the measured one, and those of MnO, Cr₂O₃, CoO and NiO 0.3 to 1.3 under. Where a second program found a gap too, that differed from GPAW's by up to 0.9 eV."], "structure": {"origin_choice": 2, "cell": {"a": 3.522, "b": 3.777, "c": 8.505}, "sites": [["Ti", "2a", 0.25, 0.25, 0.1106], ["O", "2b", 0.25, 0.75, 0.0495], ["Br", "2b", 0.25, 0.75, 0.6706]], "relaxed_in": "r²SCAN+U+rVV10 (U = 1.4 eV on Ti)", "starting_structure": "a measured one from the Crystallography Open Database"}, "values": {"band_gap_in_GLLB-SC_in_eV": 1.32, "excess_of_the_least_direct_gap_over_the_band_gap_in_GLLB-SC_in_eV": 0.05}, "notes_on_the_results": {"notes": ["Band gap in GLLB-SC, by GPAW, on the structure and in the magnetic order that r²SCAN+U+rVV10 gave: 1.32 eV, indirect. The least direct gap is 1.38 eV. That is in the zone of the magnetic cell, which is twice as large as the crystal's primitive cell and folds its bands. It began from free atoms with the ground state's moments, so a shell that has a choice of orbitals may have filled others than the ground state's.", "The Kohn–Sham levels lie 0.99 eV apart, and the derivative discontinuity raises the empty ones by 0.33 eV.", "Band gap in r²SCAN+U+rVV10 itself, by our DFT code in the ground state: 1.30 eV, indirect.", "Moments within atomic spheres in GLLB-SC: Ti 0.92 μB (r²SCAN+U+rVV10 has 0.68)."], "on_the_method": {"caveats": ["The least direct gap is 1.38 eV. That is in the zone of the magnetic cell, which is twice as large as the crystal's primitive cell and folds its bands. It began from free atoms with the ground state's moments, so a shell that has a choice of orbitals may have filled others than the ground state's."]}}, "run_times": {"this_calculation": ["GPAW, GLLB-SC ground state and band-edge search (12 atoms, 40 k-points, spin-polarised): 15 min on 16 vCPUs (Intel Xeon)."]}}